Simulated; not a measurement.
{"formula": "EuH2", "space_group": "Pnma", "property": "magnetocrystalline anisotropy and orbital moments", "method": {"name": "r²SCAN with spin–orbit coupling, by second variation with a local stand-in for r²SCAN's exchange–correlation kernel in the spins' response, and then self-consistently", "program": "dft", "known_error": "On insulators of Gd and Eu in our tests, the results that passed our checks missed the measured anisotropy by up to 0.4 meV for each such atom."}, "notes": ["The finest k-mesh has 864 points, with 96 empty bands and a smearing of 0.05 eV.", "The remaining notes are on the crystal's structure and ground state.", "r²SCAN can make the volume of a compound of divalent Eu 5% too small.", "r²SCAN puts europium's filled 4f states too high, so the real gap may be much wider than r²SCAN's.", "r²SCAN can choose the wrong magnetic order, or give one to a crystal that really has none."], "caution": "The crystal's structure or ground state is in some doubt; see the notes after the results.", "structure": {"cell": {"a": 6.109, "b": 3.709, "c": 7.076}, "sites": [["Eu", "4c", 0.2418, 0.25, 0.115], ["H", "4c", 0.3568, 0.25, 0.4309], ["H", "4c", 0.4687, 0.25, 0.82]], "relaxed_in": "r²SCAN", "starting_structure": "a measured one, of the deuterated compound, from the Crystallography Open Database"}, "values": {}, "ground_state": {"method": "r²SCAN", "program": "dft", "energy_above_hull_meV_per_atom": 0, "magnetic_order": "ferromagnetic"}, "notes_on_the_results": {"notes": ["None of the figures below is given as a value, since in r²SCAN Eu's f shell has an orbital moment of 0.11 μB against its spin, so it isn't just half filled, and semilocal functionals misjudge f levels that lie so near the Fermi level.", "Spin–orbit coupling is added to the collinear state by second variation, and then self-consistently. In r²SCAN the spin moments within atomic spheres are Eu 6.60 μB. The net spin moment gives μ₀M = 2.04 T. Without spin–orbit coupling, and on a rough k-mesh, the gap is about 0.5 eV. With the coupling, the narrowest in the self-consistent runs is 0.27 eV.", "The easiest direction comes out as c. Spins along b cost 0.194 meV per magnetic atom more, and along a, the hardest, 0.275. The barrier between the first two is K = 0.77 MJ/m³, to within about 0.04 from the k-points and their smearing.", "Orbital moments within atomic spheres, in second variation, with the spins along c and then along b, and positive where parallel to the atom's spin: Eu −0.113 and −0.113 μB.", "The remaining notes are on the crystal's structure and ground state.", "Its volume ends 6% smaller than in the measured structure from which it began, which is beyond the usual error.", "Learned potentials relaxed some other structures of this formula and put them higher, and DFT didn't calculate them, so one may still be lower."]}, "run_times": {"this_property": ["r²SCAN single point with force-theorem magnetic anisotropy (12 atoms, 108 k-points, spin-polarised): 43 s on 4 vCPUs (AMD EPYC).", "r²SCAN single point with force-theorem magnetic anisotropy (12 atoms, 108 k-points, 864-point k-mesh for the non-self-consistent bands, spin-polarised): 43 s on 16 vCPUs (AMD EPYC).", "pymatgen, Ewald sums of magnetic dipoles: 1 s on 4 vCPUs (Intel Xeon).", "r²SCAN+SOC single point, 9 runs (12 atoms): from 38 s (108 k-points) to 4.3 min (864 k-points) on 16 vCPUs (AMD EPYC), summing to 21 min.", "Together these used 6.0 vCPU-hours."]}}